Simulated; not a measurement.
{"formula": "C3H4N2O2", "space_group": "C2/c", "property": "orbital make-up of the electronic states", "method": {"name": "r²SCAN+rVV10, with Löwdin's projections of the states", "program": "our DFT code", "known_error": "In our tests on 61 crystals, our DFT code and VASP agreed within 0.05 eV on a centre and 1 point on a share nine times in ten, but another choice of orbitals often changes a share by 10 to 60% of itself, and typically moves a centre by 0.1 eV, or by 0.3 for an early metal's d and 0.7 for a metal's p."}, "notes": ["Our DFT code projects the states on free atoms' orbitals, made orthogonal by Löwdin's method, and our own script averages over energy, so counts and shares are approximate.", "A shell's centre is the mean energy of the middle 80% of its filled states, over all its element's atoms, and its marks are the means around their 10% and 90% points. Its count includes its share of the bonds, so a formally empty shell has one too.", "Energies are from the valence-band top, and states are counted down to −12 eV. A shell may have gaps between its marks, so its centre is a mean and needn't be a level. Weight in a distant band can pull a mark far out, and the centre too.", "The shares of the highest filled and the lowest empty state are means over any states that are degenerate with them. Those within 0.3 eV can differ, since a flatter band nearby can outweigh that state.", "The rest of the states lies in shells that aren't named, such as most elements' outer s, or in no orbital, as between the atoms.", "The remaining notes are on the crystal's structure and ground state.", "In a crystal of molecules, the gap in r²SCAN+rVV10 was typically 35 to 45% narrower than by G₀W₀ in our tests."], "caution": "Some of these results are doubtful; see the notes after them.", "values": {"filled_shells": {"C 2p": {"electrons_per_atom": 2.2, "centre_eV": -5.6, "lower_mark_eV": -9.0, "upper_mark_eV": -3.1}, "H 1s": {"electrons_per_atom": 0.6, "centre_eV": -6.3, "lower_mark_eV": -10.3, "upper_mark_eV": -2.4}, "O 2p": {"electrons_per_atom": 4.7, "centre_eV": -2.92, "lower_mark_eV": -6.5, "upper_mark_eV": -0.5}, "N 2p": {"electrons_per_atom": 3.8, "centre_eV": -5.21, "lower_mark_eV": -10.3, "upper_mark_eV": -0.3}}, "shares_within_0.3_eV_of_the_valence_band_top_percent": {"N 2p": 51, "O 2p": 36, "H 1s": 6, "C 2p": 5, "the rest": 1}, "shares_within_0.3_eV_of_the_conduction_band_bottom_percent": {"C 2p": 51, "O 2p": 23, "H 1s": 12, "N 2p": 8, "the rest": 6}, "shares_of_the_highest_filled_state_percent": {"N 2p": 57, "O 2p": 30, "H 1s": 6, "C 2p": 5, "the rest": 2}, "shares_of_the_lowest_empty_state_percent": {"C 2p": 49, "O 2p": 22, "H 1s": 13, "N 2p": 8, "the rest": 7}}, "structure": {"cell": {"a": 8.901, "b": 12.03, "c": 7.079, "beta": 101.85}, "sites": [["C", "8f", 0.1345, 0.1218, 0.1356], ["C", "8f", 0.2003, 0.4976, 0.675], ["C", "8f", 0.238, 0.3106, 0.7435], ["H", "8f", 0.0414, 0.3841, 0.5393], ["H", "8f", 0.0989, 0.0527, 0.6237], ["H", "8f", 0.1741, 0.2658, 0.836], ["H", "8f", 0.2133, 0.2507, 0.3407], ["O", "8f", 0.025, 0.1562, 0.0151], ["O", "8f", 0.1467, 0.4126, 0.1124], ["N", "8f", 0.1468, 0.3949, 0.6274], ["N", "8f", 0.1627, 0.0138, 0.1875]], "relaxed_in": "r²SCAN+rVV10", "starting_structure": "a measured one from the Crystallography Open Database"}, "ground_state": {"method": "r²SCAN+rVV10", "program": "our DFT code", "energy_above_hull_meV_per_atom": 94, "magnetic_order": "none"}, "notes_on_the_results": {"notes": ["What a shell has below the lowest energy that is counted, as in the 2s bands of N, O and F, is left out, so its count can be short. That limit may run through a band here, so the marks and centres of H 1s and N 2p may depend on it.", "The remaining notes are on the crystal's structure and ground state.", "Its volume ends 7% smaller than in the measured structure from which it began. The calculation leaves out thermal and zero-point expansion."]}, "run_times": {"this_property": ["Our DFT code, r²SCAN+rVV10 single point with density of states (44 atoms, 4×4×4 k-mesh, 8×8×8 k-mesh for the density of states): 48 s on 16 vCPUs (AMD EPYC)."]}}